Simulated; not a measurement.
{"formula": "LaAu2Sb", "space_group": "Pmmn", "property": "optical response and colour of a metal", "method": {"name": "r²SCAN", "program": "dft", "known_error": "In our tests on 21 metals, its reflectance near 633 nm missed the measured one by 4 percentage points in the median, but by 19 to 28 in copper, TiN and AuAl₂, and in an earlier test by 38 in VN."}, "notes": ["The spectrum is that of independent particles, without local fields or spin–orbit coupling. The free electrons' damping isn't calculated, but taken as 0.1 eV. The transitions between bands are smeared by 0.1 eV, and their lifetimes, which would smooth peaks and dips, are left out.", "A reflectance is a flat surface's at normal incidence, and the colour is that of its mirror reflection in daylight. They and ε are means over polarisations. The film is free-standing and has that mean ε, and the sunlight is AM1.5G. The sphere is far smaller than the wavelength, and a value for a range is a mean over photon energy. The dip is the lowest clear local minimum from 390 to 750 nm, and its place is only rough.", "r²SCAN puts the filled d bands of Au too high, so any transitions from them begin too low, in a true metal by some tenths of an eV. r²SCAN misplaces the f levels of La, so the transitions from or to them are unreliable.", "The lowest plasmon is taken as the first energy at which ε₁ rises through zero with an ε₂ under 2, or under 5 if that zero is sharp. The strongest peak of energy loss can lie far higher. Over 8 eV ε₁ often grazes zero, so the plasmon can be many eV wide, and another zero could have counted. Its energy hasn't been tested against measurement."], "values": {"unscreened_plasma_energy_of_free_electrons_eV": 3.55, "least_unscreened_plasma_energy_over_polarisations_eV": 2.93, "polarisation_of_plasmon_and_onset": "along a", "lowest_plasmon_eV": 12.67, "interband_onset_eV": null, "reflectance_percent": {"450 nm": 44, "550 nm": 51, "633 nm": 54, "650 nm": 56}, "permittivity_at_633_nm": {"ε1": -1.6, "ε2": 15}, "dip_in_reflectance": {"wavelength_nm": 450, "reflectance_percent": 44}, "interband_ε2": {"0.5 eV": 48, "0.75 eV": 46, "1 eV": 42, "1.25 eV": 30, "1.5 eV": 22, "2 eV": 15, "3 eV": 14, "5 eV": 8.2}, "plasmonic_quality_−ε1/ε2_at_633_nm": 0.11, "colour_CIELAB": {"L*": 77, "a*": -1, "b*": 6, "C*": 6}, "sunlight_absorbed_by_an_opaque_piece_percent": 43, "daylight_through_a_10_nm_film_percent": 29, "width_of_hyperbolic_range_eV": 0.0, "absorption_of_a_small_sphere_in_water_um2_per_um3": {"400 to 700 nm": 17, "700 to 1350 nm": 5.1}, "mean_interband_ε2_from_800_to_2500_nm": 37}, "structure": {"origin_choice": 2, "cell": {"a": 4.79, "b": 6.862, "c": 5.885}, "sites": [["La", "2a", 0.25, 0.25, 0.1337], ["Au", "4e", 0.25, -0.0027, 0.6722], ["Sb", "2b", 0.25, 0.75, 0.2805]], "relaxed_in": "r²SCAN", "starting_structure": "a calculated one from the Alexandria database"}, "ground_state": {"method": "r²SCAN", "program": "dft", "energy_above_hull_meV_per_atom": 128, "magnetic_order": "none"}, "notes_on_the_results": {"notes": ["The free electrons' plasma energy is 3.55 eV (4.0 along a, 3.6 along b and 2.9 along c). The plasmon is given for light polarised along a, where the crystal conducts best. That polarisation's ε₁ first rises through zero at 2.57 eV, but with an ε₂ of 13 that is too damped to count as a plasmon. The lowest zero that is sharp, or has little loss, is the plasmon at 12.67 eV.", "For light polarised along a, the ε₂ of the transitions between bands is already over 1 at 0.3 eV, the lowest energy that is looked at, so no onset is given. A clear window, in which it stays under 1 just above the plasmon, is looked for only where the plasmon lies under 5 eV.", "At 633 nm, by axis, ε is −3.3 + 14i along a, −7.4 + 14i along b and 5.8 + 18i along c. Depending on the polarisation, it reflects 53% along a, 61% along b and 48% along c, a contrast of 13 points.", "The absorption of a small sphere of it in water has no strong, clear peak between 0.5 and 5 eV, but rises to 61 μm² per μm³ by 5 eV. The sphere's plasmon needs ε₁ near −3.5 and a small ε₂.", "From 0.56 eV to 2.31 eV, ε₁ is negative for one polarisation and positive for another, and that is the widest of several such stretches. But to count as hyperbolic it has to be larger in size than ε₂ in both, and no such range is 0.05 eV wide. Within that stretch it comes nearest at 1.52 eV, where ε is −10 + 18i along a, −8.5 + 29i along b and 8.3 + 19i along c."]}, "run_times": {"this_property": ["r²SCAN single point with independent-particle optics (8 atoms, 336 k-points, 168-point k-mesh for the optics, 145 bands, k·p interpolation between the k-points): 96 s on 4 vCPUs (Intel Xeon)."]}}